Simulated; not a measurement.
{"material": "amorphous SiO₂/largely crystalline HfO₂ with an oxide layer of 50% Ga and 50% Ti", "family": "dipole layers between amorphous silica and largely crystalline hafnia", "design": {"dopant": "Ga", "codopant": "Ti", "share": 50}, "added_cations_1e14_per_cm2": {"Ga": 3.63, "Ti": 3.63}, "method": "Learned potentials made this structure. NEP89 quenched the two films, and PET-MAD relaxed them, and then, with every mass set to 25 u, melted the middle of the stack at 5000 K, held it at 3200 K for 4.5 ps, cooled it to 1400 K in 9 ps and then to 100 K, and relaxed it. r²SCAN at 500 eV (PAW, Γ point, dipole correction) then relaxed it for up to 12 steps, towards 0.12 eV/Å. Atoms tagged 0 stayed where the potentials put them, and those tagged 2 moved as one body. The undoped stacks' and crystalline oxides' values were calculated beforehand in the DFT code, with the same PAW files. A threshold shift is the vacuum step of a blank, which is the same stack with a layer of HfO₂, less this stack's.", "check_against_measurements": "This method missed its check: for six elements, differences between mean shifts were 0.32 V off, where 0.25 was allowed and predicting no change gives 0.44. That supports a large change's direction, and not its size. The other quantities are unchecked. No measured shift was compared for Ga. Measured with Ti alone, in other stacks: about +0.25 V for 1 nm of its oxide (Maeng et al., Applied Physics Letters 96, 082905, 2010).", "limits": "There is no silicon channel, gate metal or fixed charge, and the layer was put at the interface by hand. The potentials have no explicit long-range electrostatics. PET-MAD's energies favour large dipoles more than r²SCAN's do, so it probably exaggerates differences between layers. The slab's free faces can set its gap. The melt's height is fixed by an assumed volume for each oxide, which the added thickness mostly repeats.", "note": "This is one small glass. Its step scatters from glass to glass by 0.6 to 1.2 V, depending on the layer, so only the mean of many is a prediction. A state's shares are as the DFT code divides it among the atoms, and another division would give other shares.", "zero_of_the_shifts": "The blank only adds HfO₂ to HfO₂, which should shift nothing, yet its vacuum step lies 0.26 ± 0.05 V from that of the stack with no layer, for an unknown cause. So the zero of these shifts is unsure by about that much, and those from the blank were mostly more negative than the measured ones.", "threshold_shift_of_all_cells_V": {"mean": 0.102, "standard_error": 0.063, "cells": 127, "mean_from_the_stack_with_no_layer": 0.364}, "r2SCAN": {"vacuum_step_hafnia_less_silica_eV": -1.977, "slab_gap_eV": 2.876, "highest_filled_state_shares": {"O": 0.97, "Si": 0.03, "Hf": 0.0, "Ga": 0.0, "Ti": 0.0}, "lowest_empty_state_shares": {"O": 0.22, "Si": 0.02, "Hf": 0.02, "Ga": 0.0, "Ti": 0.74}, "threshold_shift_V": 1.209, "largest_force_left_eV_per_angstrom": 0.086, "dopants": {"Ga": {"effective_coordination_number": 4.19, "oxygen_bond_angstrom": 1.867, "share_of_its_oxygens_on_Si": 0.29, "share_of_its_oxygens_on_Hf": 0.64}, "Ti": {"effective_coordination_number": 3.87, "oxygen_bond_angstrom": 1.841, "share_of_its_oxygens_on_Si": 0.24, "share_of_its_oxygens_on_Hf": 0.71}}, "Si_O_Si_bridges": 42, "oxygens_on_one_Si": 12, "O_O_bonds": 0}, "structure_from_the_learned_potentials": {"cell_angstrom": [10.5, 10.5, 29.0], "elements": "O Si Si O O Si Si O O Si O O O O O O Si Si O O O O O Si O O O O O Si O O Si Si Si O O O O O Si O Si O O Si O Si O O O O O O Si Si Si O Si O Si O O O O O Si Si Si O O O O O Hf O O O O O Hf O Hf O Hf O O O O Hf O O O O O Hf O Hf Hf O Hf O O Hf Hf O O O O Hf O O Hf O O Hf Hf O Hf Hf O Hf Hf O O O Hf O O O O Hf O Hf O O Hf Hf O O O O O O O O O O O O O O Ga O O Ga O Ti O Ga Ga Ti O O Ti Ti", "tags": "1000100101101101111100110000111110100111001011001001100111001011001001112222122121212212112222211222212112121122122112121111112121122112221111111111111111111111111111", "positions_angstrom": [[1.007, 3.919, 10.993], [0.858, 0.258, 6.654], [0.683, 7.931, 6.306], [0.767, 7.976, 7.936], [4.523, 2.726, 13.566], [5.648, 7.048, 6.561], [1.409, 3.101, 6.719], [4.946, 4.764, 12.176], [6.904, 7.275, 5.508], [1.417, 10.382, 10.936], [0.878, 2.962, 17.759], [8.52, 2.298, 8.182], [5.546, 9.601, 18.348], [5.282, 0.778, 11.565], [2.857, 6.079, 8.026], [9.171, 1.013, 13.739], [5.128, 4.255, 13.692], [5.023, 1.244, 13.12], [6.532, 1.158, 13.806], [2.204, 9.196, 10.058], [10.346, 3.455, 6.461], [1.143, 9.414, 5.772], [1.391, 9.834, 12.437], [7.8, 0.16, 13.497], [4.306, 6.373, 5.905], [8.108, 4.556, 6.96], [7.948, 8.412, 7.593], [8.141, 2.042, 5.708], [7.562, 10.021, 12.042], [7.914, 2.807, 9.617], [9.82, 5.959, 11.372], [1.826, 6.218, 10.223], [5.479, 6.176, 11.6], [8.178, 8.204, 5.972], [6.624, 0.177, 10.839], [1.36, 10.481, 8.177], [1.685, 6.778, 5.778], [1.862, 1.479, 10.604], [6.402, 9.605, 9.626], [1.781, 7.105, 15.141], [8.206, 0.493, 6.262], [6.148, 6.028, 7.709], [9.416, 1.828, 15.148], [6.993, 0.261, 7.357], [5.309, 7.337, 12.74], [1.422, 2.826, 16.175], [1.627, 2.932, 8.306], [8.802, 3.104, 6.785], [10.442, 9.895, 10.173], [5.395, 8.51, 7.29], [6.852, 3.969, 9.211], [8.729, 3.733, 10.694], [4.548, 6.344, 10.237], [9.749, 0.4, 6.776], [2.838, 5.842, 6.432], [1.93, 3.022, 9.941], [8.48, 5.38, 10.71], [7.104, 6.849, 15.16], [6.639, 9.308, 8.025], [1.596, 1.596, 6.086], [0.902, 5.534, 11.363], [2.412, 4.269, 6.146], [2.282, 1.503, 15.944], [7.404, 1.479, 10.321], [9.667, 7.594, 5.783], [8.064, 9.692, 5.267], [3.203, 5.649, 9.577], [0.899, 9.18, 9.027], [7.376, 5.182, 8.277], [8.472, 5.948, 9.17], [3.412, 6.199, 17.591], [3.265, 4.012, 9.834], [4.582, 6.432, 21.921], [4.252, 8.181, 23.732], [3.104, 9.932, 23.306], [7.061, 4.682, 23.686], [8.858, 6.684, 18.664], [9.505, 8.184, 23.73], [7.104, 9.935, 21.727], [7.97, 2.388, 15.654], [0.44, 1.182, 22.2], [3.258, 8.108, 19.369], [5.696, 4.681, 22.208], [8.933, 9.514, 19.061], [3.106, 2.931, 23.304], [1.809, 4.687, 23.682], [3.517, 2.936, 18.062], [7.11, 6.426, 21.725], [5.844, 1.145, 20.083], [7.109, 10.006, 19.648], [4.58, 2.932, 21.913], [4.578, 9.934, 21.922], [9.831, 6.435, 21.917], [1.807, 1.182, 23.672], [9.504, 4.687, 23.733], [2.113, 9.856, 19.478], [3.211, 4.719, 19.766], [8.36, 6.432, 23.31], [5.695, 1.184, 22.211], [9.502, 1.178, 23.728], [8.358, 2.933, 23.315], [6.463, 8.181, 20.237], [1.854, 2.936, 21.72], [9.678, 0.963, 18.572], [2.071, 2.948, 19.542], [7.11, 2.932, 21.728], [3.264, 10.033, 17.672], [9.83, 2.936, 21.924], [0.654, 1.224, 19.966], [4.657, 1.19, 18.373], [9.824, 9.932, 21.911], [7.063, 8.182, 23.678], [9.743, 4.729, 18.324], [1.854, 9.929, 21.719], [1.859, 6.431, 21.72], [7.365, 2.88, 19.637], [7.143, 6.375, 19.651], [4.249, 1.186, 23.732], [3.364, 10.36, 15.592], [3.106, 6.431, 23.308], [2.15, 4.208, 15.816], [1.052, 8.108, 13.478], [4.78, 4.577, 18.271], [9.645, 8.315, 16.575], [0.673, 4.634, 19.968], [3.145, 1.105, 19.759], [0.445, 4.686, 22.205], [5.947, 2.807, 18.224], [1.811, 8.184, 23.677], [6.228, 4.82, 16.86], [0.727, 8.072, 19.95], [8.358, 9.931, 23.308], [7.06, 1.186, 23.687], [2.089, 6.366, 19.53], [5.675, 6.797, 18.282], [4.251, 4.678, 23.727], [0.444, 8.185, 22.202], [5.692, 8.183, 22.208], [0.692, 9.876, 18.033], [4.515, 8.338, 15.855], [5.876, 4.706, 20.006], [8.39, 1.19, 20.102], [9.797, 0.733, 16.328], [1.606, 9.548, 15.025], [9.669, 8.211, 13.829], [8.357, 4.646, 19.825], [8.92, 2.834, 18.269], [7.097, 5.969, 11.332], [5.112, 0.971, 16.283], [0.139, 2.845, 15.131], [0.87, 6.166, 17.834], [4.463, 5.382, 14.703], [9.962, 8.124, 18.478], [6.713, 4.218, 14.086], [7.464, 0.571, 17.696], [0.305, 9.694, 16.218], [4.077, 0.146, 13.787], [4.549, 8.164, 17.826], [9.074, 4.992, 16.417], [8.463, 8.065, 15.16], [5.241, 7.085, 14.575], [7.435, 4.939, 15.636], [1.397, 6.296, 12.695], [7.59, 9.786, 14.915], [2.074, 5.921, 16.341], [6.904, 0.89, 16.072]]}, "structure_after_r2SCAN": {"cell_angstrom": [10.5, 10.5, 29.0], "elements": "O Si Si O O Si Si O O Si O O O O O O Si Si O O O O O Si O O O O O Si O O Si Si Si O O O O O Si O Si O O Si O Si O O O O O O Si Si Si O Si O Si O O O O O Si Si Si O O O O O Hf O O O O O Hf O Hf O Hf O O O O Hf O O O O O Hf O Hf Hf O Hf O O Hf Hf O O O O Hf O O Hf O O Hf Hf O Hf Hf O Hf Hf O O O Hf O O O O Hf O Hf O O Hf Hf O O O O O O O O O O O O O O Ga O O Ga O Ti O Ga Ga Ti O O Ti Ti", "tags": "1000100101101101111100110000111110100111001011001001100111001011001001112222122121212212112222211222212112121122122112121111112121122112221111111111111111111111111111", "positions_angstrom": [[0.993, 3.787, 10.968], [0.858, 0.258, 6.654], [0.683, 7.931, 6.306], [0.767, 7.976, 7.936], [4.556, 2.428, 13.595], [5.648, 7.048, 6.561], [1.409, 3.101, 6.719], [5.121, 4.484, 12.229], [6.904, 7.275, 5.508], [1.424, 10.29, 10.966], [0.908, 2.686, 17.659], [8.52, 2.298, 8.182], [5.448, 9.044, 18.31], [5.259, 0.616, 11.549], [2.857, 6.079, 8.026], [9.174, 0.596, 13.706], [5.256, 3.902, 13.728], [5.009, 0.946, 13.126], [6.514, 0.798, 13.807], [2.21, 9.145, 10.042], [10.346, 3.455, 6.461], [1.143, 9.414, 5.772], [1.375, 9.657, 12.436], [7.777, -0.18, 13.432], [4.306, 6.373, 5.905], [8.108, 4.556, 6.96], [7.948, 8.412, 7.593], [8.141, 2.042, 5.708], [7.55, 9.83, 11.929], [7.887, 2.775, 9.614], [9.856, 5.866, 11.378], [1.815, 6.107, 10.209], [5.494, 5.951, 11.647], [8.178, 8.204, 5.972], [6.616, 0.103, 10.804], [1.36, 10.481, 8.177], [1.685, 6.778, 5.778], [1.893, 1.382, 10.615], [6.372, 9.552, 9.601], [1.585, 6.784, 15.187], [8.206, 0.493, 6.262], [6.148, 6.028, 7.709], [9.442, 1.319, 15.152], [6.993, 0.261, 7.357], [5.234, 7.059, 12.82], [1.436, 2.452, 16.084], [1.627, 2.932, 8.306], [8.802, 3.104, 6.785], [10.446, 9.866, 10.183], [5.395, 8.51, 7.29], [6.852, 3.969, 9.211], [8.72, 3.676, 10.695], [4.551, 6.163, 10.305], [9.749, 0.4, 6.776], [2.838, 5.842, 6.432], [1.943, 2.918, 9.931], [8.494, 5.323, 10.72], [7.087, 6.455, 15.186], [6.639, 9.308, 8.025], [1.596, 1.596, 6.086], [0.92, 5.386, 11.345], [2.412, 4.269, 6.146], [2.329, 1.14, 15.924], [7.353, 1.444, 10.314], [9.667, 7.594, 5.783], [8.064, 9.692, 5.267], [3.201, 5.558, 9.565], [0.899, 9.18, 9.027], [7.376, 5.182, 8.277], [8.465, 5.929, 9.197], [3.206, 5.69, 17.522], [3.271, 3.922, 9.84], [4.516, 5.823, 21.842], [4.186, 7.573, 23.653], [3.038, 9.323, 23.228], [6.995, 4.073, 23.607], [8.733, 6.083, 18.584], [9.439, 7.576, 23.651], [7.038, 9.326, 21.648], [7.996, 1.835, 15.693], [0.374, 0.573, 22.121], [3.152, 7.592, 19.344], [5.63, 4.072, 22.129], [8.855, 8.849, 19.02], [3.04, 2.323, 23.225], [1.743, 4.078, 23.604], [3.482, 2.395, 18.018], [7.044, 5.817, 21.646], [5.793, 0.57, 20.003], [7.039, 9.381, 19.578], [4.514, 2.323, 21.834], [4.512, 9.326, 21.843], [9.765, 5.827, 21.838], [1.741, 0.573, 23.594], [9.438, 4.078, 23.654], [2.027, 9.34, 19.435], [3.157, 4.188, 19.68], [8.294, 5.824, 23.231], [5.629, 0.575, 22.132], [9.436, 0.569, 23.649], [8.292, 2.324, 23.236], [6.407, 7.559, 20.156], [1.788, 2.327, 21.641], [9.578, 0.284, 18.512], [2.024, 2.43, 19.463], [7.044, 2.324, 21.649], [3.159, 9.548, 17.625], [9.764, 2.327, 21.845], [0.593, 0.628, 19.847], [4.586, 0.64, 18.34], [9.758, 9.323, 21.832], [6.997, 7.573, 23.599], [9.678, 4.14, 18.298], [1.788, 9.32, 21.64], [1.793, 5.823, 21.641], [7.316, 2.276, 19.546], [7.023, 5.746, 19.531], [4.183, 0.578, 23.653], [3.346, 9.974, 15.544], [3.04, 5.822, 23.229], [2.109, 3.842, 15.631], [1.05, 7.876, 13.415], [4.724, 4.038, 18.179], [9.542, 7.797, 16.497], [0.606, 4.072, 19.907], [3.083, 0.575, 19.733], [0.379, 4.077, 22.126], [5.907, 2.23, 18.09], [1.745, 7.575, 23.598], [6.547, 4.438, 17.204], [0.635, 7.484, 19.937], [8.292, 9.323, 23.23], [6.994, 0.578, 23.608], [2.018, 5.843, 19.473], [5.419, 6.248, 18.3], [4.185, 4.069, 23.648], [0.378, 7.577, 22.123], [5.626, 7.574, 22.129], [0.616, 9.214, 17.991], [4.424, 7.912, 15.832], [5.782, 4.072, 19.93], [8.311, 0.564, 20.037], [9.855, 0.202, 16.293], [1.583, 9.198, 14.975], [9.666, 7.917, 13.753], [8.281, 4.04, 19.785], [8.939, 2.218, 18.242], [7.124, 5.886, 11.393], [5.086, 0.436, 16.274], [0.138, 2.355, 15.085], [0.692, 5.762, 17.842], [4.628, 4.96, 14.816], [9.91, 7.471, 18.398], [6.818, 3.766, 14.195], [7.462, -0.064, 17.623], [0.282, 9.099, 16.174], [4.051, -0.169, 13.746], [4.391, 7.658, 17.79], [9.169, 4.49, 16.314], [8.426, 7.676, 15.042], [5.215, 6.712, 14.615], [7.488, 4.587, 15.718], [1.481, 6.068, 12.691], [7.538, 9.366, 14.798], [1.831, 5.498, 16.299], [6.879, 0.398, 16.04]]}, "run_times": ["melt and quench of 2 cells with the learned potential PET-MAD, 64 runs (166 atoms): 3,446 to 5,649 s each on 4 vCPUs (AMD EPYC).", "r²SCAN relaxation, 128 runs (166 atoms): 92 to 744 s each on 16 vCPUs (AMD EPYC, Intel Xeon).", "HSE06 single point, 4 runs (166 atoms): 446 to 1,304 s each on 16 vCPUs (AMD EPYC, Intel Xeon)."]}